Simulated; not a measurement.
{"formula": "Sc5Si3", "space_group": "P6_3/mcm", "property": "relaxed structure and ground state", "method": {"name": "HSEsol", "program": "dft", "in_general": "The crystal is relaxed with density functional theory in a plane-wave PAW code, using HSEsol, a hybrid of PBEsol with a quarter of exact exchange at short range, with spin. DFT starts from a learned potential's guess (PET-MAD or PET-OMat) where that lies near the starting structure, and from the starting structure too where the guess goes far. A few collinear magnetic orders are tried wherever a moment survives, and the relaxation keeps the starting symmetry unless such an order lowers it. All this is at 0 K, for perfectly ordered crystals, without zero-point energy, spin–orbit coupling, a Hubbard U or long-range dispersion forces. Here r²SCAN relaxes each crystal first and searches its magnetic orders. HSEsol then relaxes it again on a coarser k-mesh, and its energy is corrected to the usual mesh by the change that r²SCAN shows between the two. In HSE06, where we tested it, that leaves an error of about 2 meV per atom in an insulator, and up to 20 in a metal. Where both functionals give a crystal no moments and a gap of over 0.15 eV, and r²SCAN shows that the coarser mesh displaces its structure, that is corrected in the same way.", "caveats": ["HSEsol keeps HSE06's screening length, which HSE06's authors chose partly by its agreement with 13 solids' measured band gaps."]}, "notes": ["HSEsol began from r²SCAN's result, and ran on a coarser k-mesh. Its energy is corrected to the usual mesh by the change that r²SCAN shows between the two, which in a metal leaves it uncertain by 5 to 20 meV per atom."], "structure": {"cell": {"a": 7.819, "c": 5.772}, "sites": [["Sc", "4d", "1/3", "2/3", 0], ["Sc", "6g", 0.2406, 0, 0.25], ["Si", "6g", 0.6046, 0, 0.25]], "relaxed_in": "HSEsol", "starting_structure": "a calculated one from the Materials Project", "before_relaxation": {"space_group": "P6_3/mcm", "cell": {"a": 7.895, "c": 5.845}, "sites": [["Sc", "4d", "1/3", "2/3", 0], ["Sc", "6g", 0.2415, 0, 0.25], ["Si", "6g", 0.6053, 0, 0.25]]}}, "values": {"volume_Å3_per_atom": 19.1, "density_g_per_cm3": 3.36, "formation_energy_eV_per_atom": -0.865, "band_gap_eV": 0.0, "magnetic_order": "none"}, "notes_on_the_results": {"notes": ["Relaxed Sc₅Si₃: space group P6_3/mcm, 16 atoms in the primitive cell, 19.10 Å³ per atom, 3.36 g/cm³", "Neighbours: Sc1 has 6 Si at 2.80 Å and 8 Sc (2 at 2.89 and 6 at 3.36 Å). Sc2 has 5 Si (2 at 2.70, 1 at 2.85 and 2 at 3.13 Å) and 10 Sc (2 at 3.26, 4 at 3.36 and 4 at 3.45 Å). Si has 9 Sc at 2.70 to 3.13 Å. The shortest Si–Si distance is 3.32 Å.", "Formation energy: −0.865 eV per atom, from hcp Sc (space group P6_3/mmc, ferromagnetic in the lowest state that our search found in HSEsol, unlike the real metal) and Si (space group Fd-3m).", "Magnetism: no moments. No lower state with moments came from a search in r²SCAN.", "r²SCAN had relaxed the crystal to 19.65 Å³ per atom.", "Band gap (HSEsol): none, so it is a metal."]}, "run_times": {"this_calculation": ["r²SCAN single point, 9 runs (16 atoms): from 6 s (80 k-points) to 27 s (150 k-points, spin-polarised, light settings) on 4 vCPUs (AMD EPYC), summing to 2.1 min.", "r²SCAN single point, 6 runs: from 8 s (16 atoms, 441 k-points) to 37 s (32 atoms, 108 k-points, spin-polarised, light settings) on 16 vCPUs (AMD EPYC), summing to 1.9 min.", "r²SCAN relaxation (16 atoms, 175 k-points, 3 steps): 6 s on 16 vCPUs (AMD EPYC).", "HSEsol relaxation (16 atoms, 80 k-points, 5 steps): 7.0 min on 16 vCPUs (AMD EPYC).", "Together these used 2.5 vCPU-hours."]}}